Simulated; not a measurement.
{"formula": "Ca2ZnSi2O7", "space_group": "P-42_1m", "property": "the electronic and static permittivities, Born charges and optical vibrations at Γ", "method": {"name": "the dielectric response, starting from the crystal as relaxed in PBEsol", "program": "our DFT code", "run_in": "PBEsol", "as_run": ["Our DFT code calculated the response to a field and the vibrations at Γ by perturbation theory in PBEsol, for the relaxed crystal."], "by_quantity": ["birefringence: PBEsol, of the electrons alone, at long wavelengths; in size", "refractive index: PBEsol, of the electrons alone, at long wavelengths"], "in_general": "Perturbation theory gives the electronic permittivity and, except in most magnets, the Born charges. Where it can't take the ground state's functional, another stands in. Harmonic vibrations give the ions' part. Against measurements, r²SCAN's electronic permittivity was typically 5% off (HSE06's 2%), at worst 31% high or 66% low, and the top frequency 3%. Across 120 crystals, r²SCAN's static permittivity was typically 4% off below 20, and 21% above. Our DFT code gives the electrons' response and force constants. A repeat uses VASP. Our own scripts take slopes where runs give only forces or Berry phases, impose symmetry and sum rules, find the modes, and apply Gonze and Lee's formulas."}, "notes": ["Our DFT code calculated the response to a field and the vibrations at Γ by perturbation theory in PBEsol, for the relaxed crystal."], "structure": {"cell": {"a": 7.796, "c": 4.982}, "sites": [["Ca", "4e", 0.168, 0.668, 0.4963], ["Zn", "2a", 0, 0, 0], ["Si", "4e", 0.3585, 0.8585, 0.0653], ["O", "2c", 0, 0.5, 0.8139], ["O", "4e", 0.3584, 0.8584, 0.7432], ["O", "8f", 0.083, 0.1839, 0.7774]], "relaxed_in": "PBEsol", "starting_structure": "a measured one from the Crystallography Open Database"}, "values": {"electronic_permittivity": 3.1, "static_permittivity": 12.1, "refractive_index": 1.761, "birefringence": 0.01, "lowest_optical_vibration_at_Γ_in_cm⁻¹": 27, "highest_vibration_at_Γ_without_the_longitudinal_shift_in_cm⁻¹": 998, "highest_vibration_at_Γ_with_the_longitudinal_shift_in_cm⁻¹": 1063}, "notes_on_the_results": {"notes": ["Electronic permittivity ε∞, with the ions held: 3.11 in the plane of a and b and 3.08 along c, with a mean of 3.10. Well below the gap and above the vibrations, the mean gives a refractive index of 1.761, and the birefringence is 0.010, with the lower index for a field along c.", "Born charges in e, as means over directions: Ca +2.46 (principal values +2.20, +2.41 and +2.78), Zn +2.00 (principal values +1.62, +2.18 and +2.18), Si +2.85, O1 −1.94 (principal values −2.89, −1.56 and −1.36), O2 −1.75 (principal values −2.20, −1.61 and −1.43), O3 −1.80 (principal values −2.20, −1.69 and −1.49).", "Static permittivity, with the ions free and the cell held: 14.2 in the plane of a and b and 7.92 along c, with a mean of 12.1. Of the 9.00 that the ions add to the mean, 4.59 comes from the vibration at 116 cm⁻¹ (kinetic energy 44% Ca, 33% O and 15% Zn). The lowest vibration that adds 0.1 or more is at 61 cm⁻¹ (52% O, 25% Ca and 16% Zn), and adds 0.22. The polar vibrations' mean frequency, weighted by what each adds and taken over inverse squares, is 137 cm⁻¹.", "Optical vibrations at Γ, without the longitudinal shift, run from 27 to 998 cm⁻¹, and number 69. The lowest one's kinetic energy is 48% O and 48% Ca, and the highest one's 68% O and 32% Si. With the field that a long polar wave brings, the highest frequency in any direction is 1063 cm⁻¹, and that vibration's kinetic energy is 52% O and 48% Si."]}, "run_times": {"this_calculation": ["Our DFT code, PBEsol DFPT Γ-point phonons, permittivity and Born charges with their ground state (24 atoms, 45 k-points, further k-points of its own for the field's response): 36 s on 16 vCPUs (AMD EPYC)."]}}